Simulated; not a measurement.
{"fragment": "NO", "formula": "NO", "covered_by": "N*, 6 in the cell, or 5.4 a nm²", "face": "CoSi₂(111)", "about": "Part of a network of reactions for the thermal atomic layer deposition of CoSi2 on itself. The slab was cut from the crystal at rev-vdW-DF2's lattice (a = 5.349 Å), and is 10.7 Å thick, with its lowest 50% of atoms held and Si outermost. In rev-vdW-DF2 it had the lowest surface energy of 18 endings of 9 low-index faces that aren't polar, each in its smallest cell, at chemical potentials midway between those of the film's equilibria with its two neighbouring solids. In rev-vdW-DF2's tests of this slab with Cl, CO and an adatom, a finer k-mesh than the energies' moved an energy of adsorption by up to 0.02 eV (1.6%), a wider cell (where the site was the same) by 0.01 eV (1.2%), and more held layers by 0.09 eV (7.5%), where the percentages are of those energies' mean size.", "method": "Plane-wave PAW DFT in our DFT code. rev-vdW-DF2 made the structures and vibrations, from starts that learned potentials proposed, and r²SCAN+rVV10, optB88-vdW and RPBE are single points on those structures. optB88-vdW is close kin to rev-vdW-DF2, so their agreement shows little. RPBE has no dispersion, so it binds large fragments too weakly, to the slab and to each other. A star marks what is adsorbed. Energies are electronic, with no zero-point energy unless they say so. PET-MAD ran with D3 dispersion. The slab is Co36Si72, with its lowest 54 atoms held, in a cell of 1.12 nm² by 25 Å, with a dipole correction. Its k-mesh is 2×2 shifted for structures and 3×3 shifted for energies, which are extrapolated from a Gaussian smearing of 0.2 eV. Each energy had a search for lower electronic states. rev-vdW-DF2's also tested for a magnet, and the other methods have spin only where it found one. In a bond or a structure the slab's atoms are marked (s) and the layer's (l), and z is from the slab's highest atom under the layer alone. Atoms count as bonded within 1.22 times the sum of their covalent radii plus 0.1 Å, and hollows of different stacking aren't told apart. Wavenumbers are with the slab held still, so by the reduced mass the stretch of a bond to one of its atoms is too low, by up to about half where that atom is much the lighter. The layer is held still too, so the stretch of a heavy atom's bond to one of its light atoms can be several times too low. The layer's copies are spectators, and whatever the equation names is added to them. Every structure has that same count, which stay whole on the slab but are arranged anew, and its energy is taken against the layer alone, as its own search arranged it, which needn't be the lowest way. What is added can squeeze the spectators into the rest of a small cell, which can cost more than on a wide face at this coverage. Only a metal atom that is added, bare or in a complex, may bond to spectators, and not if one of its ligands is their like. Any other bond to one counts as another species, and so as another step. Whether such a layer would form, or last at a process's temperature, isn't tested here.", "the_layer_alone_in_rev-vdW-DF2": {"copies_by_their_bonds": {"N to 1 Co and 2 Si": 4, "N to 2 Co and 2 Si": 1, "N to 1 Co and 3 Si": 1}, "copies_under_a_slab_atom": 1, "it_rebuilds_the_face": "It moves atoms of the slab by up to about 1.5 Å."}, "known_errors": ["Against 9 binding energies of H, O and small molecules on Ru, Rh and Ir, derived from measurements, the mean absolute error was 0.33 eV (29% of the mean size) in rev-vdW-DF2, 0.49 (43%) in r²SCAN+rVV10, 0.33 (29%) in optB88-vdW and 0.29 (25%) in RPBE. In rev-vdW-DF2, all of them were too strong. RPBE's error is mostly that of NH₃ and two alkanes, which it binds too weakly or not at all. In rev-vdW-DF2, 7 differences between them of over 0.2 eV (0.61 on average) were 25% off, and 100% had the right sign. So rev-vdW-DF2 missed our pass mark (0.2 eV and 25%, with differences under 50% off and 85% right in sign). Trends between faces are barely tested. No measured case had a halogen, a precursor or a large ligand, or was on Mo or a compound.", "That check is of clean faces. Among spectators only two values were checked, water's binding among O on Ru and CO's barrier to burning among O on Rh (with 0.44 of a layer, against the measured 0.5), and the mean absolute error was 0.18 eV (20% of the mean size) in rev-vdW-DF2, 0.33 (37%) in r²SCAN+rVV10, 0.18 (21%) in optB88-vdW and 0.27 (30%) in RPBE. These are too few for a pass.", "A lower arrangement may exist. A fragment that is no step's reactant has seldom had such a start.", "Of 161 random states and tops on covered faces, a search twice as long from another seed found one lower by over 0.1 eV for 29 (18%), by 1.12 eV at most, and only a higher one for 25. It found one for 1 of the 2 that had none.", "In 14 random cases with no spin in the narrower cells, VASP's r²SCAN+rVV10 gave the saddles' heights over their two ends within 0.008 eV of this program's on average (1.0% of their mean size), and 0.04 eV at worst."], "search": "The learned potential PET-MAD relaxed 121 starts, and then 96 changes to the lowest. Some were set aside, as one of the slab's atoms left its site (5 starts); it bonded to a spectator (3 starts); it broke up (2 starts). Another learned potential relaxed the lowest again. DFT relaxed 3 of the proposed structures.", "reaction": "NO(g) → NO*", "its_energy_eV": {"covered": {"rev-vdW-DF2": -2.47, "r²SCAN+rVV10": -2.69, "optB88-vdW": -2.51, "RPBE": -1.59, "range": "1.10 eV, 48% of their mean size (0.22 eV without RPBE)", "signs": "agree"}, "clean": {"rev-vdW-DF2": -1.74, "r²SCAN+rVV10": -1.7, "optB88-vdW": -1.73, "RPBE": -1.03}}, "rise_from_the_clean_face_eV": {"rev-vdW-DF2": -0.74, "r²SCAN+rVV10": -0.99, "optB88-vdW": -0.78, "RPBE": -0.56, "range": "0.43 eV, 56% of their mean size (0.25 eV without RPBE)", "signs": "agree"}, "in_rev-vdW-DF2": {"bonded": "N to 1 Co and 2 Si; O to 1 Si", "bonded_on_the_clean_face": "N to 1 Co and 1 Si; O to 1 Si", "bonds_to_the_slab_Å": {"N1–Si(s)": [1.85, 1.85], "N1–Co(s)": [2.04], "O2–Si(s)": [1.75]}, "own_bonds_Å": {"N1–O2": 1.47}, "bader_charge_e": -2.14, "bader_charges_e": {"N1": -1.22, "O2": -0.92}, "work_function_eV": {"the_layer_alone": 5.1, "with_it": 5.11}, "to_the_nearest_spectators_Å": ["N1–N(l) 2.87", "N1–N(l) 2.96", "N1–N(l) 3.03"], "structure_Å": "N1 0.00 0.00 0.25; O2 -0.08 1.42 0.60; Co(s) 0.06 -0.02 -1.79; Si(s) 1.59 -0.92 0.02; Si(s) -1.52 -0.83 -0.41; Si(s) -0.25 2.37 -0.86; N(l) 1.28 -2.56 0.30; N(l) -1.59 -2.49 0.09; N(l) -2.85 0.30 -0.73"}, "doubts": ["Some of these results are doubtful; see the notes after them."], "notes_on_the_results": {"doubts": ["NO*, with the layer, moves an atom of the slab by about 1.23 Å, so it doesn't simply lie on the face as that was cut.", "The layer itself may not last. In rev-vdW-DF2 a structure of it in which one of the slab's atoms left its site lay 0.71 eV lower, and was set aside."]}, "run_times": ["a search for a fragment's layers with the learned potential PET-MAD (126 atoms): 3,873 s on 16 vCPUs (AMD EPYC).", "anneals by molecular dynamics, and relaxations with a learned potential, and not DFT (114 atoms): 159 s on one shared H100.", "relaxations with a learned potential, and not DFT, 2 runs (114 to 116 atoms): 1 to 2 s each on one shared H100.", "rev-vdW-DF2 relaxation of a slab in our DFT code, 8 runs (114 to 116 atoms): 52 to 273 s each on 16 vCPUs (AMD EPYC, Intel Xeon).", "rev-vdW-DF2 single point on a slab in our DFT code, with a search for lower electronic states, 3 runs (114 to 116 atoms): 58 to 979 s each on 16 vCPUs (AMD EPYC, Intel Xeon).", "a search for a fragment's poses with the learned potential PET-MAD (110 atoms): 275 s on 16 vCPUs (AMD EPYC).", "a search for a fragment's poses among spectators with the learned potential PET-MAD (116 atoms): 1,401 s on 16 vCPUs (Intel Xeon).", "r²SCAN+rVV10 single point on a slab in our DFT code, with a search for lower electronic states, 2 runs (114 to 116 atoms): 220 to 348 s each on 16 vCPUs (AMD EPYC, Intel Xeon).", "optB88-vdW single point on a slab in our DFT code, with a search for lower electronic states, 2 runs (114 to 116 atoms): 54 to 86 s each on 16 vCPUs (AMD EPYC, Intel Xeon).", "RPBE single point on a slab in our DFT code, with a search for lower electronic states, 2 runs (114 to 116 atoms): 42 to 57 s each on 16 vCPUs (AMD EPYC, Intel Xeon).", "rev-vdW-DF2 force constants of an adsorbate by finite differences in our DFT code (116 atoms): 404 s on 16 vCPUs (Intel Xeon)."]}